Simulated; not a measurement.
{"formula": "Rb10O3Br4", "space_group": "I4/mmm", "property": "relaxed structure and formation energy", "method": {"name": "r²SCAN+rVV10", "program": "dft"}, "notes": ["A learned potential took the relaxation's first steps, and DFT finished it. No distortion of lower symmetry was looked for, except any that an order of spins or orbitals brings, so the crystal may be unstable against one.", "The hull is built from a list of measured and predicted phases of these elements, in the same method. Most of those were relaxed by a learned potential and then loosely by DFT, which in a few left the potential's cell as it was.", "A label such as Rb1 counts that element's sites, in the structure's order.", "The formation energy is relative to bcc Rb, O₂ molecules and solid Br₂.", "Our list of phases has no other structure of this formula, so none was compared."], "caution": "Some of these results are doubtful; see the notes after them.", "structure": {"cell": {"a": 5.411, "c": 38.61}, "sites": [["Rb", "4c", 0, 0.5, 0], ["Rb", "4e", 0, 0, 0.0703], ["Rb", "4e", 0, 0, 0.2094], ["Rb", "8g", 0, 0.5, 0.1384], ["O", "2a", 0, 0, 0], ["O", "4e", 0, 0, 0.1416], ["Br", "4e", 0, 0, 0.2999], ["Br", "4e", 0, 0, 0.4315]], "relaxed_in": "r²SCAN+rVV10", "before_relaxation": {"source": "a calculated one from the Alexandria database", "space_group": "I4/mmm", "cell": {"a": 5.56, "c": 39.738}, "sites": [["Rb", "4c", 0, 0.5, 0], ["Rb", "4e", 0, 0, 0.0702], ["Rb", "4e", 0, 0, 0.2088], ["Rb", "8g", 0, 0.5, 0.1395], ["O", "2a", 0, 0, 0], ["O", "4e", 0, 0, 0.1417], ["Br", "4e", 0, 0, 0.2988], ["Br", "4e", 0, 0, 0.4312]]}}, "values": {"formation_energy_eV_per_atom": -1.526, "energy_above_hull_meV_per_atom": 19, "cohesive_energy_eV_per_atom": 2.87, "band_gap_eV": 0.8, "gap_is_direct": true, "least_direct_gap_eV": 0.8, "density_g_per_cm3": 3.59, "volume_Å3_per_atom": 33.24, "magnetic_order": "none", "dimensions_of_bonding": 3, "is_polar": false, "nearest_neighbours_Å": {"Rb–O": 2.62, "Rb–Br": 3.49}, "neighbours": {"Rb1": "2 O at 2.71 Å (180° apart) and 4 Br at 3.78 Å [RbO₂Br₄ octahedron]", "Rb2 and Rb4": "2 O at 2.71 to 2.75 Å (175 to 180° apart), 8 Rb at 3.77 to 3.85 Å and 4 Br at 3.60 to 3.83 Å [RbO₂Br₄ octahedron, uneven bonds, angles 86 to 97°]", "Rb3": "1 O at 2.62 Å, 5 Br (1 at 3.49 and 4 at 3.84 Å) and 4 Rb at 3.85 Å [RbOBr₅ octahedron, uneven bonds, angles 85 to 95°]", "O1 and O2": "6 Rb at 2.62 to 2.75 Å", "Br1": "9 Rb (1 at 3.49, 4 at 3.60 and 4 at 3.84 Å)", "Br2": "12 Rb (4 at 3.78, 4 at 3.82 and 4 at 3.83 Å)"}, "lowest_mixture_of_other_formulas": [{"formula": "Rb3OBr", "space_group": "Pnma", "share_of_atoms": 0.784, "formation_energy_eV_per_atom": -1.483, "structure_is_by_analogy": true}, {"formula": "Rb6OBr4", "space_group": "R-3c", "share_of_atoms": 0.216, "formation_energy_eV_per_atom": -1.77, "structure_is_from": "the Materials Project"}], "energy_above_that_mixture_meV_per_atom": 19}, "notes_on_the_results": {"notes": ["The relaxed crystal is itself among the listed phases, one from Alexandria.", "No moments survive from a start with parallel spins.", "The band gap is direct, at Γ.", "At its size, the gap in r²SCAN+rVV10 is typically 20 to 40% too narrow, by our tests, and can be under half the real one."], "on_the_method": {"known_error": "On compounds with a large volume per atom in our tests, it missed measured formation enthalpies by 0.06 eV per atom and volumes by 1.7% on average. Its competing phases and elements may have used any of our builds. Put on one zero, their energies agreed within 0.13 meV per atom in nine of ten, but about one magnetic run in fifty ended in another state."}}, "run_times": {"relaxation_and_ground_state": ["The learned potential PET-MAD, first guess at the structure, which DFT may not use (17 atoms): 10 s on 4 vCPUs (Intel Xeon).", "r²SCAN+rVV10 single point, 2 runs (17 atoms): 15 s (81 k-points) and 29 s (25 k-points, spin-polarised) on 4 vCPUs (Intel Xeon).", "r²SCAN+rVV10 relaxation (17 atoms, 49 k-points, 6 steps): 23 s on 16 vCPUs (Intel Xeon).", "r²SCAN+rVV10 single point with band energies (17 atoms, 49 k-points, bands at 33 k-points): 6 s on 16 vCPUs (AMD EPYC).", "r²SCAN+rVV10 single point with band energies (17 atoms, 49 k-points, bands at 4 k-points): 18 s on 4 vCPUs (Intel Xeon).", "Together these used 13 vCPU-minutes."]}}